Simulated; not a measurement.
{"material": "amorphous LaTaO₄ on GaN", "family": "amorphous insulators on GaN and silicon carbide", "design": {"channel": "GaN", "host": "Ta", "guest": "La", "share": 0.5, "nitrogen": 0}, "what": "one periodic stack of amorphous LaTaO₄ and GaN(0001), with two interfaces", "formula": "Ga120La17Ta17H18N120O77", "method": "Quenched from the melt with the learned potential PET-MAD, and partly relaxed in r²SCAN with the channel's inner planes held. The barriers use this stack's line-up, HSE06 edges for the channel, and dielectric-dependent PBE0 edges for the vibrating glass. The channel is two mirrored halves, whose backs are capped with hydrogen and face each other across a gap.", "check_against_measurements": {"summary": "Barriers for holes were compared with 18 photoemission values from three groups, mostly of simple oxides on GaN. A change of insulator within one group's values was 0.63 eV off, against 1.03 eV for predicting no change, but among the metal oxides alone it was hardly better than predicting no change. Barriers for electrons failed the same check (1.6 eV off, no better than no change), and oxynitrides, the interface's own dipole and the other properties are unchecked.", "properties": {"barrier for holes": {"bar": "missed, with an error in a change of 0.63 eV, where 0.5 was allowed and predicting no change gives 1.03", "least_change_taken_as_resolved": "0.65 eV"}}, "failed": {"barrier for electrons": "an error in a change of 1.63 eV, against a bar of 0.50 and 1.60 for predicting no change"}}, "known_limit": "Against 12 measured cases on GaN and SiC, ten of this method's conduction edges were within about 0.8 eV, as often high as low. MgO's was about 3 eV too low, and that of an oxide of Al and Ti 1.5 eV too high. So a change in the barrier for electrons between insulators was no better than predicting none.", "caveats": ["By our own rule, a cell is partly crystallised if its cations' strongest Bragg peak is over half a perfect crystal's. Glassy ones have 0.15 to 0.4 of it, and some lie between.", "The hybrid's gaps of these glasses can miss those of real films by about 2 eV either way. Silica's is 9.9 eV against a measured 8.9 (Afanas'ev and Stesmans, 2000), and MgO's barriers on GaN are 2.3 eV for holes and 0.1 for electrons, against a measured 1.2 and 2.8 (Supardan and colleagues, 2019)."], "against_photoemission": "This very pair wasn't compared. In the check's La₂O₃ on GaN, the barrier for holes is 0.97 eV below one group's measured value. In the check's Ta₂O₅ on GaN, the insulator's conduction edge over the channel's valence edge is 0.78 eV above one group's measured value, and the barrier for holes is 0.44 eV above one group's measured value. This design may miss by another amount.", "quench_ps": 13.8, "partly_crystallised": false, "strongest_bragg_peak_of_the_cations": 0.213, "barriers_ev": {"electrons": 1.949, "holes": 0.695}, "r2scan_gap_at_one_k_point_ev": 2.353, "largest_force_left_ev_angstrom": 0.491, "structure_from_learned_potential": {"lattice_angstrom": [[9.567, 5.524, 0.0], [-9.567, 5.524, 0.0], [0.0, 0.0, 46.035]], "sites_fractional": [["Ga", 0.0013, 0.4986, 0.6077], ["Ga", 0.1653, 0.8296, 0.6089], ["Ga", 0.002, 0.0013, 0.609], ["Ga", 0.1697, 0.3317, 0.6097], ["Ga", 0.336, 0.671, 0.6108], ["Ga", 0.3347, 0.1617, 0.609], ["Ga", 0.5048, 0.4934, 0.609], ["Ga", 0.6617, 0.8232, 0.6127], ["Ga", 0.5098, 0.0008, 0.6096], ["Ga", 0.6711, 0.3341, 0.607], ["Ga", 0.8341, 0.6625, 0.6106], ["Ga", 0.8354, 0.1633, 0.5997], ["N", 0.1684, 0.6651, 0.595], ["N", 0.3367, 0.9952, 0.5966], ["N", 0.1695, 0.1657, 0.5949], ["N", 0.3373, 0.5007, 0.5973], ["N", 0.5044, 0.833, 0.5956], ["N", 0.4997, 0.326, 0.5947], ["N", 0.669, 0.6623, 0.5958], ["N", 0.8299, 0.9925, 0.5959], ["N", 0.6706, 0.1675, 0.5936], ["N", 0.837, 0.5011, 0.5942], ["N", 0.999, 0.8323, 0.5962], ["N", 0.0036, 0.332, 0.595], ["Ga", 0.168, 0.6672, 0.5529], ["Ga", 0.3337, 0.9992, 0.5534], ["Ga", 0.1673, 0.1667, 0.5529], ["Ga", 0.3345, 0.501, 0.5539], ["Ga", 0.5009, 0.833, 0.5536], ["Ga", 0.4993, 0.3325, 0.5525], ["Ga", 0.6673, 0.6662, 0.5535], ["Ga", 0.8322, 0.9956, 0.5523], ["Ga", 0.6648, 0.1665, 0.5513], ["Ga", 0.8339, 0.5012, 0.5524], ["Ga", 0.9995, 0.8324, 0.5534], ["Ga", 0.0028, 0.3355, 0.5517], ["N", 0.0, 0.5, 0.5392], ["N", 0.1667, 0.8333, 0.5392], ["N", 0.0, 0.0, 0.5392], ["N", 0.1667, 0.3333, 0.5392], ["N", 0.3333, 0.6667, 0.5392], ["N", 0.3333, 0.1667, 0.5392], ["N", 0.5, 0.5, 0.5392], ["N", 0.6667, 0.8333, 0.5392], ["N", 0.5, 0.0, 0.5392], ["N", 0.6667, 0.3333, 0.5392], ["N", 0.8333, 0.6667, 0.5392], ["N", 0.8333, 0.1667, 0.5392], ["Ga", 0.0, 0.5, 0.4966], ["Ga", 0.1667, 0.8333, 0.4966], ["Ga", 0.0, 0.0, 0.4966], ["Ga", 0.1667, 0.3333, 0.4966], ["Ga", 0.3333, 0.6667, 0.4966], ["Ga", 0.3333, 0.1667, 0.4966], ["Ga", 0.5, 0.5, 0.4966], ["Ga", 0.6667, 0.8333, 0.4966], ["Ga", 0.5, 0.0, 0.4966], ["Ga", 0.6667, 0.3333, 0.4966], ["Ga", 0.8333, 0.6667, 0.4966], ["Ga", 0.8333, 0.1667, 0.4966], ["N", 0.1667, 0.6667, 0.4827], ["N", 0.3333, 1.0, 0.4827], ["N", 0.1667, 0.1667, 0.4827], ["N", 0.3333, 0.5, 0.4827], ["N", 0.5, 0.8333, 0.4827], ["N", 0.5, 0.3333, 0.4827], ["N", 0.6667, 0.6667, 0.4827], ["N", 0.8333, 1.0, 0.4827], ["N", 0.6667, 0.1667, 0.4827], ["N", 0.8333, 0.5, 0.4827], ["N", 0.0, 0.8333, 0.4827], ["N", 1.0, 0.3333, 0.4827], ["Ga", 0.1667, 0.6667, 0.4402], ["Ga", 0.3333, 1.0, 0.4402], ["Ga", 0.1667, 0.1667, 0.4402], ["Ga", 0.3333, 0.5, 0.4402], ["Ga", 0.5, 0.8333, 0.4402], ["Ga", 0.5, 0.3333, 0.4402], ["Ga", 0.6667, 0.6667, 0.4402], ["Ga", 0.8333, 1.0, 0.4402], ["Ga", 0.6667, 0.1667, 0.4402], ["Ga", 0.8333, 0.5, 0.4402], ["Ga", 0.0, 0.8333, 0.4402], ["Ga", 1.0, 0.3333, 0.4402], ["N", 0.0, 0.5, 0.4263], ["N", 0.1667, 0.8333, 0.4263], ["N", 0.0, 0.0, 0.4263], ["N", 0.1667, 0.3333, 0.4263], ["N", 0.3333, 0.6667, 0.4263], ["N", 0.3333, 0.1667, 0.4263], ["N", 0.5, 0.5, 0.4263], ["N", 0.6667, 0.8333, 0.4263], ["N", 0.5, 0.0, 0.4263], ["N", 0.6667, 0.3333, 0.4263], ["N", 0.8333, 0.6667, 0.4263], ["N", 0.8333, 0.1667, 0.4263], ["Ga", 0.0, 0.5, 0.3838], ["Ga", 0.1667, 0.8333, 0.3838], ["Ga", 0.0, 0.0, 0.3838], ["Ga", 0.1667, 0.3333, 0.3838], ["Ga", 0.3333, 0.6667, 0.3838], ["Ga", 0.3333, 0.1667, 0.3838], ["Ga", 0.5, 0.5, 0.3838], ["Ga", 0.6667, 0.8333, 0.3838], ["Ga", 0.5, 0.0, 0.3838], ["Ga", 0.6667, 0.3333, 0.3838], ["Ga", 0.8333, 0.6667, 0.3838], ["Ga", 0.8333, 0.1667, 0.3838], ["N", 0.1667, 0.6667, 0.3699], ["N", 0.3333, 1.0, 0.3699], ["N", 0.1667, 0.1667, 0.3699], ["N", 0.3333, 0.5, 0.3699], ["N", 0.5, 0.8333, 0.3699], ["N", 0.5, 0.3333, 0.3699], ["N", 0.6667, 0.6667, 0.3699], ["N", 0.8333, 1.0, 0.3699], ["N", 0.6667, 0.1667, 0.3699], ["N", 0.8333, 0.5, 0.3699], ["N", 0.0, 0.8333, 0.3699], ["N", 1.0, 0.3333, 0.3699], ["H", 0.3333, 1.0, 0.3478], ["H", 0.1667, 0.1667, 0.3478], ["H", 0.3333, 0.5, 0.3478], ["H", 0.5, 0.8333, 0.3478], ["H", 0.6667, 0.6667, 0.3478], ["H", 0.6667, 0.1667, 0.3478], ["H", 0.8333, 0.5, 0.3478], ["H", 0.0, 0.8333, 0.3478], ["H", 1.0, 0.3333, 0.3478], ["Ga", 0.9949, 0.5011, 0.0026], ["Ga", 0.1627, 0.8291, 0.0009], ["Ga", 0.9969, 0.9978, 0.001], ["Ga", 0.1634, 0.3371, 0.0006], ["Ga", 0.3249, 0.6612, 0.0021], ["Ga", 0.3279, 0.1642, 0.9971], ["Ga", 0.498, 0.5014, 0.9993], ["Ga", 0.6642, 0.8321, 0.0017], ["Ga", 0.4939, 0.9951, 0.9997], ["Ga", 0.6612, 0.3306, 0.0009], ["Ga", 0.8305, 0.6644, 0.0022], ["Ga", 0.8344, 0.1657, 0.0017], ["N", 0.1622, 0.6649, 0.016], ["N", 0.3313, 0.0007, 0.0133], ["N", 0.1632, 0.1674, 0.0126], ["N", 0.3317, 0.4977, 0.0147], ["N", 0.4954, 0.8302, 0.0135], ["N", 0.4944, 0.3311, 0.0128], ["N", 0.6636, 0.6652, 0.0147], ["N", 0.8312, 0.9987, 0.0147], ["N", 0.6634, 0.1632, 0.0135], ["N", 0.8258, 0.4964, 0.0146], ["N", 0.9969, 0.8323, 0.0148], ["N", 0.9959, 0.3336, 0.015], ["Ga", 0.1664, 0.6669, 0.0574], ["Ga", 0.3334, 0.0008, 0.0559], ["Ga", 0.167, 0.167, 0.0558], ["Ga", 0.3335, 0.4995, 0.0567], ["Ga", 0.4994, 0.8333, 0.0565], ["Ga", 0.4986, 0.3329, 0.0557], ["Ga", 0.6659, 0.666, 0.0568], ["Ga", 0.8335, 0.9999, 0.057], ["Ga", 0.6661, 0.1661, 0.0563], ["Ga", 0.8322, 0.4994, 0.057], ["Ga", 0.0001, 0.8334, 0.0568], ["Ga", 0.9999, 0.3334, 0.0571], ["N", 0.0, 0.5, 0.0703], ["N", 0.1667, 0.8333, 0.0703], ["N", 0.0, 0.0, 0.0703], ["N", 0.1667, 0.3333, 0.0703], ["N", 0.3333, 0.6667, 0.0703], ["N", 0.3333, 0.1667, 0.0703], ["N", 0.5, 0.5, 0.0703], ["N", 0.6667, 0.8333, 0.0703], ["N", 0.5, 0.0, 0.0703], ["N", 0.6667, 0.3333, 0.0703], ["N", 0.8333, 0.6667, 0.0703], ["N", 0.8333, 0.1667, 0.0703], ["Ga", 0.0, 0.5, 0.1128], ["Ga", 0.1667, 0.8333, 0.1128], ["Ga", 0.0, 0.0, 0.1128], ["Ga", 0.1667, 0.3333, 0.1128], ["Ga", 0.3333, 0.6667, 0.1128], ["Ga", 0.3333, 0.1667, 0.1128], ["Ga", 0.5, 0.5, 0.1128], ["Ga", 0.6667, 0.8333, 0.1128], ["Ga", 0.5, 0.0, 0.1128], ["Ga", 0.6667, 0.3333, 0.1128], ["Ga", 0.8333, 0.6667, 0.1128], ["Ga", 0.8333, 0.1667, 0.1128], ["N", 0.1667, 0.6667, 0.1267], ["N", 0.3333, 1.0, 0.1267], ["N", 0.1667, 0.1667, 0.1267], ["N", 0.3333, 0.5, 0.1267], ["N", 0.5, 0.8333, 0.1267], ["N", 0.5, 0.3333, 0.1267], ["N", 0.6667, 0.6667, 0.1267], ["N", 0.8333, 1.0, 0.1267], ["N", 0.6667, 0.1667, 0.1267], ["N", 0.8333, 0.5, 0.1267], ["N", 0.0, 0.8333, 0.1267], ["N", 1.0, 0.3333, 0.1267], ["Ga", 0.1667, 0.6667, 0.1693], ["Ga", 0.3333, 1.0, 0.1693], ["Ga", 0.1667, 0.1667, 0.1693], ["Ga", 0.3333, 0.5, 0.1693], ["Ga", 0.5, 0.8333, 0.1693], ["Ga", 0.5, 0.3333, 0.1693], ["Ga", 0.6667, 0.6667, 0.1693], ["Ga", 0.8333, 1.0, 0.1693], ["Ga", 0.6667, 0.1667, 0.1693], ["Ga", 0.8333, 0.5, 0.1693], ["Ga", 0.0, 0.8333, 0.1693], ["Ga", 1.0, 0.3333, 0.1693], ["N", 0.0, 0.5, 0.1832], ["N", 0.1667, 0.8333, 0.1832], ["N", 0.0, 0.0, 0.1832], ["N", 0.1667, 0.3333, 0.1832], ["N", 0.3333, 0.6667, 0.1832], ["N", 0.3333, 0.1667, 0.1832], ["N", 0.5, 0.5, 0.1832], ["N", 0.6667, 0.8333, 0.1832], ["N", 0.5, 0.0, 0.1832], ["N", 0.6667, 0.3333, 0.1832], ["N", 0.8333, 0.6667, 0.1832], ["N", 0.8333, 0.1667, 0.1832], ["Ga", 0.0, 0.5, 0.2257], ["Ga", 0.1667, 0.8333, 0.2257], ["Ga", 0.0, 0.0, 0.2257], ["Ga", 0.1667, 0.3333, 0.2257], ["Ga", 0.3333, 0.6667, 0.2257], ["Ga", 0.3333, 0.1667, 0.2257], ["Ga", 0.5, 0.5, 0.2257], ["Ga", 0.6667, 0.8333, 0.2257], ["Ga", 0.5, 0.0, 0.2257], ["Ga", 0.6667, 0.3333, 0.2257], ["Ga", 0.8333, 0.6667, 0.2257], ["Ga", 0.8333, 0.1667, 0.2257], ["N", 0.1667, 0.6667, 0.2396], ["N", 0.3333, 1.0, 0.2396], ["N", 0.1667, 0.1667, 0.2396], ["N", 0.3333, 0.5, 0.2396], ["N", 0.5, 0.8333, 0.2396], ["N", 0.5, 0.3333, 0.2396], ["N", 0.6667, 0.6667, 0.2396], ["N", 0.8333, 1.0, 0.2396], ["N", 0.6667, 0.1667, 0.2396], ["N", 0.8333, 0.5, 0.2396], ["N", 0.0, 0.8333, 0.2396], ["N", 1.0, 0.3333, 0.2396], ["H", 0.3333, 1.0, 0.2617], ["H", 0.1667, 0.1667, 0.2617], ["H", 0.3333, 0.5, 0.2617], ["H", 0.5, 0.8333, 0.2617], ["H", 0.6667, 0.6667, 0.2617], ["H", 0.6667, 0.1667, 0.2617], ["H", 0.8333, 0.5, 0.2617], ["H", 0.0, 0.8333, 0.2617], ["H", 1.0, 0.3333, 0.2617], ["O", 0.6489, 0.5978, 0.6973], ["O", 0.6966, 0.4532, 0.9002], ["La", 0.8708, 0.2724, 0.8675], ["La", 0.7407, 0.1986, 0.6777], ["O", 0.6868, 0.0643, 0.7582], ["La", 0.2011, 0.9503, 0.9262], ["O", 0.6765, 0.1694, 0.9055], ["O", 0.542, 0.2626, 0.8551], ["O", 0.2208, 0.3984, 0.7798], ["O", 0.0474, 0.7128, 0.7594], ["O", 0.0728, 0.2628, 0.7316], ["Ta", 0.6429, 0.2805, 0.813], ["O", 0.7237, 0.6647, 0.8557], ["O", 0.5553, 0.0342, 0.6482], ["O", 0.6568, 0.7877, 0.6512], ["O", 0.9584, 0.8798, 0.9086], ["O", 0.4688, 0.7888, 0.7061], ["O", 0.578, 0.3075, 0.6995], ["O", 0.6502, 0.3056, 0.9599], ["Ta", 0.1899, 0.4813, 0.812], ["O", 0.9781, 0.4523, 0.7458], ["O", 0.8539, 0.0491, 0.8942], ["O", 0.2678, 0.2279, 0.8348], ["O", 0.0457, 0.0637, 0.7756], ["O", 0.4758, 0.1219, 0.7991], ["La", 0.2758, 0.6907, 0.7453], ["O", 0.679, 0.8306, 0.9612], ["La", 0.5209, 0.174, 0.7451], ["La", 0.3082, 0.0465, 0.8407], ["Ta", 0.1188, 0.5054, 0.9396], ["O", 0.977, 0.9831, 0.96], ["O", 0.0872, 0.2678, 0.8718], ["O", 0.0043, 0.3543, 0.8169], ["La", 0.9851, 0.651, 0.8089], ["O", 0.9689, 0.7377, 0.7059], ["O", 0.6682, 0.8585, 0.8543], ["O", 0.9695, 0.9513, 0.8497], ["Ta", 0.1781, 0.1681, 0.6694], ["Ta", 0.2735, 0.3214, 0.8686], ["O", 0.1524, 0.6569, 0.6987], ["O", 0.5714, 0.0608, 0.7085], ["O", 0.322, 0.9316, 0.7354], ["Ta", 0.0184, 0.6422, 0.6715], ["O", 0.3072, 0.1372, 0.6496], ["La", 0.3695, 0.8977, 0.6787], ["La", 0.4807, 0.3509, 0.9273], ["O", 0.2969, 0.3228, 0.6966], ["O", 0.9967, 0.3622, 0.9145], ["La", 0.4351, 0.588, 0.6785], ["O", 0.6269, 0.4466, 0.8132], ["La", 0.0663, 0.1928, 0.9241], ["Ta", 0.538, 0.6534, 0.8505], ["Ta", 0.6336, 0.9261, 0.7282], ["O", 0.3219, 0.2099, 0.7496], ["Ta", 0.2736, 0.7321, 0.8691], ["Ta", 0.6605, 0.46, 0.675], ["La", 0.618, 0.6377, 0.7651], ["O", 0.5226, 0.4646, 0.6486], ["Ta", 0.9136, 0.5699, 0.7337], ["O", 0.1623, 0.3135, 0.6493], ["La", 0.8389, 0.8486, 0.6842], ["O", 0.4884, 0.4711, 0.8703], ["O", 0.5105, 0.8024, 0.7624], ["O", 0.1581, 0.8222, 0.9622], ["O", 0.1086, 0.8929, 0.8105], ["O", 0.8289, 0.0193, 0.8066], ["O", 0.8424, 0.6428, 0.6515], ["O", 0.006, 0.0263, 0.6485], ["O", 0.3025, 0.4185, 0.9113], ["O", 0.7358, 0.8289, 0.7346], ["O", 0.2011, 0.6369, 0.7942], ["La", 0.5861, 0.9383, 0.8074], ["O", 0.7056, 0.163, 0.8316], ["O", 0.9912, 0.5177, 0.9626], ["O", 0.7511, 0.5293, 0.7514], ["O", 0.5029, 0.5158, 0.9596], ["O", 0.8263, 0.6726, 0.9614], ["O", 0.2359, 0.8735, 0.8807], ["O", 0.7798, 0.0248, 0.6989], ["O", 0.3149, 0.5015, 0.8428], ["O", 0.5291, 0.6786, 0.8115], ["O", 0.4364, 0.7054, 0.8783], ["O", 0.3154, 0.1626, 0.957], ["O", 0.2952, 0.6348, 0.9629], ["O", 0.1417, 0.8057, 0.6495], ["La", 0.4597, 0.6657, 0.9291], ["Ta", 0.9512, 0.9463, 0.8065], ["O", 0.8311, 0.1614, 0.9606], ["O", 0.124, 0.5988, 0.8482], ["O", 0.2171, 0.6485, 0.9102], ["O", 0.5135, 0.0008, 0.9583], ["O", 0.8401, 0.7655, 0.7931], ["Ta", 0.6749, 0.1606, 0.9443], ["La", 0.921, 0.2277, 0.7704], ["La", 0.1268, 0.9484, 0.7439], ["O", 0.002, 0.4971, 0.6476], ["O", 0.0992, 0.0413, 0.7005], ["O", 0.2745, 0.1776, 0.8932], ["O", 0.691, 0.3421, 0.6461], ["O", 0.3467, 0.6994, 0.6499], ["Ta", 0.8251, 0.8147, 0.9421], ["O", 0.3849, 0.5292, 0.7347], ["O", 0.7387, 0.3071, 0.7786], ["O", 0.8471, 0.4787, 0.6938], ["Ta", 0.6666, 0.4587, 0.8616], ["Ta", 0.8261, 0.8865, 0.8775], ["Ta", 0.2589, 0.332, 0.7377], ["O", 0.1369, 0.3582, 0.9613], ["O", 0.6959, 0.7509, 0.9089], ["O", 0.3819, 0.8545, 0.8387], ["O", 0.8202, 0.4464, 0.8442]]}, "structure_after_r2scan": {"lattice_angstrom": [[9.567, 5.524, 0.0], [-9.567, 5.524, 0.0], [0.0, 0.0, 46.035]], "sites_fractional": [["Ga", 0.9997, 0.5015, 0.6086], ["Ga", 0.1632, 0.8315, 0.6094], ["Ga", 0.0011, 0.0047, 0.6095], ["Ga", 0.1696, 0.3341, 0.61], ["Ga", 0.3348, 0.6741, 0.6105], ["Ga", 0.3334, 0.1638, 0.6096], ["Ga", 0.5013, 0.4962, 0.6085], ["Ga", 0.6608, 0.8262, 0.6121], ["Ga", 0.5092, 0.0039, 0.6103], ["Ga", 0.669, 0.3364, 0.6068], ["Ga", 0.832, 0.6655, 0.6106], ["Ga", 0.834, 0.1648, 0.6009], ["N", 0.1663, 0.6675, 0.595], ["N", 0.3353, 0.9973, 0.5968], ["N", 0.1691, 0.1679, 0.595], ["N", 0.3352, 0.5035, 0.5966], ["N", 0.5036, 0.8365, 0.5954], ["N", 0.4972, 0.328, 0.5946], ["N", 0.6669, 0.664, 0.5955], ["N", 0.8298, 0.9953, 0.5956], ["N", 0.6699, 0.17, 0.5937], ["N", 0.836, 0.5037, 0.5942], ["N", 0.998, 0.8355, 0.5963], ["N", 0.0024, 0.3342, 0.5956], ["Ga", 0.1675, 0.6674, 0.5532], ["Ga", 0.3336, 0.9995, 0.5539], ["Ga", 0.1673, 0.1669, 0.5532], ["Ga", 0.3341, 0.5013, 0.5539], ["Ga", 0.5008, 0.8336, 0.5537], ["Ga", 0.4988, 0.3325, 0.5527], ["Ga", 0.6672, 0.6665, 0.5536], ["Ga", 0.8323, 0.9963, 0.5527], ["Ga", 0.6649, 0.1667, 0.5517], ["Ga", 0.8341, 0.5016, 0.5527], ["Ga", 0.9993, 0.833, 0.5537], ["Ga", 0.0026, 0.3357, 0.5524], ["N", 0.0, 0.5, 0.5392], ["N", 0.1667, 0.8333, 0.5392], ["N", 0.0, 0.0, 0.5392], ["N", 0.1667, 0.3333, 0.5392], ["N", 0.3333, 0.6667, 0.5392], ["N", 0.3333, 0.1667, 0.5392], ["N", 0.5, 0.5, 0.5392], ["N", 0.6667, 0.8333, 0.5392], ["N", 0.5, 0.0, 0.5392], ["N", 0.6667, 0.3333, 0.5392], ["N", 0.8333, 0.6667, 0.5392], ["N", 0.8333, 0.1667, 0.5392], ["Ga", 0.0, 0.5, 0.4966], ["Ga", 0.1667, 0.8333, 0.4966], ["Ga", 0.0, 0.0, 0.4966], ["Ga", 0.1667, 0.3333, 0.4966], ["Ga", 0.3333, 0.6667, 0.4966], ["Ga", 0.3333, 0.1667, 0.4966], ["Ga", 0.5, 0.5, 0.4966], ["Ga", 0.6667, 0.8333, 0.4966], ["Ga", 0.5, 0.0, 0.4966], ["Ga", 0.6667, 0.3333, 0.4966], ["Ga", 0.8333, 0.6667, 0.4966], ["Ga", 0.8333, 0.1667, 0.4966], ["N", 0.1667, 0.6667, 0.4827], ["N", 0.3333, 1.0, 0.4827], ["N", 0.1667, 0.1667, 0.4827], ["N", 0.3333, 0.5, 0.4827], ["N", 0.5, 0.8333, 0.4827], ["N", 0.5, 0.3333, 0.4827], ["N", 0.6667, 0.6667, 0.4827], ["N", 0.8333, 1.0, 0.4827], ["N", 0.6667, 0.1667, 0.4827], ["N", 0.8333, 0.5, 0.4827], ["N", 0.0, 0.8333, 0.4827], ["N", 1.0, 0.3333, 0.4827], ["Ga", 0.1667, 0.6667, 0.4402], ["Ga", 0.3333, 1.0, 0.4402], ["Ga", 0.1667, 0.1667, 0.4402], ["Ga", 0.3333, 0.5, 0.4402], ["Ga", 0.5, 0.8333, 0.4402], ["Ga", 0.5, 0.3333, 0.4402], ["Ga", 0.6667, 0.6667, 0.4402], ["Ga", 0.8333, 1.0, 0.4402], ["Ga", 0.6667, 0.1667, 0.4402], ["Ga", 0.8333, 0.5, 0.4402], ["Ga", 0.0, 0.8333, 0.4402], ["Ga", 1.0, 0.3333, 0.4402], ["N", 0.0, 0.5, 0.4263], ["N", 0.1667, 0.8333, 0.4263], ["N", 0.0, 0.0, 0.4263], ["N", 0.1667, 0.3333, 0.4263], ["N", 0.3333, 0.6667, 0.4263], ["N", 0.3333, 0.1667, 0.4263], ["N", 0.5, 0.5, 0.4263], ["N", 0.6667, 0.8333, 0.4263], ["N", 0.5, 0.0, 0.4263], ["N", 0.6667, 0.3333, 0.4263], ["N", 0.8333, 0.6667, 0.4263], ["N", 0.8333, 0.1667, 0.4263], ["Ga", 0.0, 0.5, 0.3838], ["Ga", 0.1667, 0.8333, 0.3838], ["Ga", 0.0, 0.0, 0.3838], ["Ga", 0.1667, 0.3333, 0.3838], ["Ga", 0.3333, 0.6667, 0.3838], ["Ga", 0.3333, 0.1667, 0.3838], ["Ga", 0.5, 0.5, 0.3838], ["Ga", 0.6667, 0.8333, 0.3838], ["Ga", 0.5, 0.0, 0.3838], ["Ga", 0.6667, 0.3333, 0.3838], ["Ga", 0.8333, 0.6667, 0.3838], ["Ga", 0.8333, 0.1667, 0.3838], ["N", 0.1667, 0.6667, 0.3699], ["N", 0.3333, 1.0, 0.3699], ["N", 0.1667, 0.1667, 0.3699], ["N", 0.3333, 0.5, 0.3699], ["N", 0.5, 0.8333, 0.3699], ["N", 0.5, 0.3333, 0.3699], ["N", 0.6667, 0.6667, 0.3699], ["N", 0.8333, 1.0, 0.3699], ["N", 0.6667, 0.1667, 0.3699], ["N", 0.8333, 0.5, 0.3699], ["N", 0.0, 0.8333, 0.3699], ["N", 1.0, 0.3333, 0.3699], ["H", 0.3333, 1.0, 0.3478], ["H", 0.1667, 0.1667, 0.3478], ["H", 0.3333, 0.5, 0.3478], ["H", 0.5, 0.8333, 0.3478], ["H", 0.6667, 0.6667, 0.3478], ["H", 0.6667, 0.1667, 0.3478], ["H", 0.8333, 0.5, 0.3478], ["H", 0.0, 0.8333, 0.3478], ["H", 1.0, 0.3333, 0.3478], ["Ga", 0.9986, 0.5031, 0.0021], ["Ga", 0.1656, 0.8315, 0.0001], ["Ga", 0.001, 0.0013, 0.0011], ["Ga", 0.1676, 0.3397, 0.0007], ["Ga", 0.3301, 0.6642, 0.0019], ["Ga", 0.3314, 0.1656, 0.997], ["Ga", 0.5018, 0.5037, 0.9996], ["Ga", 0.6688, 0.8343, 0.0015], ["Ga", 0.4974, 0.9972, 0.999], ["Ga", 0.6652, 0.3327, 0.0011], ["Ga", 0.8338, 0.6677, 0.0014], ["Ga", 0.8385, 0.1677, 0.0019], ["N", 0.166, 0.6672, 0.0155], ["N", 0.3346, 0.0018, 0.0131], ["N", 0.1675, 0.1702, 0.0128], ["N", 0.3354, 0.5002, 0.0149], ["N", 0.5, 0.8332, 0.0134], ["N", 0.4978, 0.3327, 0.013], ["N", 0.6676, 0.6677, 0.0149], ["N", 0.8348, 0.0008, 0.015], ["N", 0.6666, 0.1646, 0.0137], ["N", 0.8303, 0.4998, 0.0143], ["N", 0.0006, 0.8348, 0.0146], ["N", 1.0, 0.3363, 0.015], ["Ga", 0.1668, 0.6672, 0.057], ["Ga", 0.3338, 0.0008, 0.0556], ["Ga", 0.1675, 0.1675, 0.0558], ["Ga", 0.3339, 0.4999, 0.0567], ["Ga", 0.5, 0.8337, 0.0562], ["Ga", 0.4988, 0.3329, 0.0556], ["Ga", 0.6665, 0.6663, 0.0567], ["Ga", 0.8337, 0.9999, 0.057], ["Ga", 0.6662, 0.1659, 0.0562], ["Ga", 0.8328, 0.5001, 0.0568], ["Ga", 0.0004, 0.8336, 0.0566], ["Ga", 0.0004, 0.3339, 0.0569], ["N", 0.0, 0.5, 0.0703], ["N", 0.1667, 0.8333, 0.0703], ["N", 0.0, 0.0, 0.0703], ["N", 0.1667, 0.3333, 0.0703], ["N", 0.3333, 0.6667, 0.0703], ["N", 0.3333, 0.1667, 0.0703], ["N", 0.5, 0.5, 0.0703], ["N", 0.6667, 0.8333, 0.0703], ["N", 0.5, 0.0, 0.0703], ["N", 0.6667, 0.3333, 0.0703], ["N", 0.8333, 0.6667, 0.0703], ["N", 0.8333, 0.1667, 0.0703], ["Ga", 0.0, 0.5, 0.1128], ["Ga", 0.1667, 0.8333, 0.1128], ["Ga", 0.0, 0.0, 0.1128], ["Ga", 0.1667, 0.3333, 0.1128], ["Ga", 0.3333, 0.6667, 0.1128], ["Ga", 0.3333, 0.1667, 0.1128], ["Ga", 0.5, 0.5, 0.1128], ["Ga", 0.6667, 0.8333, 0.1128], ["Ga", 0.5, 0.0, 0.1128], ["Ga", 0.6667, 0.3333, 0.1128], ["Ga", 0.8333, 0.6667, 0.1128], ["Ga", 0.8333, 0.1667, 0.1128], ["N", 0.1667, 0.6667, 0.1267], ["N", 0.3333, 1.0, 0.1267], ["N", 0.1667, 0.1667, 0.1267], ["N", 0.3333, 0.5, 0.1267], ["N", 0.5, 0.8333, 0.1267], ["N", 0.5, 0.3333, 0.1267], ["N", 0.6667, 0.6667, 0.1267], ["N", 0.8333, 1.0, 0.1267], ["N", 0.6667, 0.1667, 0.1267], ["N", 0.8333, 0.5, 0.1267], ["N", 0.0, 0.8333, 0.1267], ["N", 1.0, 0.3333, 0.1267], ["Ga", 0.1667, 0.6667, 0.1693], ["Ga", 0.3333, 1.0, 0.1693], ["Ga", 0.1667, 0.1667, 0.1693], ["Ga", 0.3333, 0.5, 0.1693], ["Ga", 0.5, 0.8333, 0.1693], ["Ga", 0.5, 0.3333, 0.1693], ["Ga", 0.6667, 0.6667, 0.1693], ["Ga", 0.8333, 1.0, 0.1693], ["Ga", 0.6667, 0.1667, 0.1693], ["Ga", 0.8333, 0.5, 0.1693], ["Ga", 0.0, 0.8333, 0.1693], ["Ga", 1.0, 0.3333, 0.1693], ["N", 0.0, 0.5, 0.1832], ["N", 0.1667, 0.8333, 0.1832], ["N", 0.0, 0.0, 0.1832], ["N", 0.1667, 0.3333, 0.1832], ["N", 0.3333, 0.6667, 0.1832], ["N", 0.3333, 0.1667, 0.1832], ["N", 0.5, 0.5, 0.1832], ["N", 0.6667, 0.8333, 0.1832], ["N", 0.5, 0.0, 0.1832], ["N", 0.6667, 0.3333, 0.1832], ["N", 0.8333, 0.6667, 0.1832], ["N", 0.8333, 0.1667, 0.1832], ["Ga", 0.0, 0.5, 0.2257], ["Ga", 0.1667, 0.8333, 0.2257], ["Ga", 0.0, 0.0, 0.2257], ["Ga", 0.1667, 0.3333, 0.2257], ["Ga", 0.3333, 0.6667, 0.2257], ["Ga", 0.3333, 0.1667, 0.2257], ["Ga", 0.5, 0.5, 0.2257], ["Ga", 0.6667, 0.8333, 0.2257], ["Ga", 0.5, 0.0, 0.2257], ["Ga", 0.6667, 0.3333, 0.2257], ["Ga", 0.8333, 0.6667, 0.2257], ["Ga", 0.8333, 0.1667, 0.2257], ["N", 0.1667, 0.6667, 0.2396], ["N", 0.3333, 1.0, 0.2396], ["N", 0.1667, 0.1667, 0.2396], ["N", 0.3333, 0.5, 0.2396], ["N", 0.5, 0.8333, 0.2396], ["N", 0.5, 0.3333, 0.2396], ["N", 0.6667, 0.6667, 0.2396], ["N", 0.8333, 1.0, 0.2396], ["N", 0.6667, 0.1667, 0.2396], ["N", 0.8333, 0.5, 0.2396], ["N", 0.0, 0.8333, 0.2396], ["N", 1.0, 0.3333, 0.2396], ["H", 0.3333, 1.0, 0.2617], ["H", 0.1667, 0.1667, 0.2617], ["H", 0.3333, 0.5, 0.2617], ["H", 0.5, 0.8333, 0.2617], ["H", 0.6667, 0.6667, 0.2617], ["H", 0.6667, 0.1667, 0.2617], ["H", 0.8333, 0.5, 0.2617], ["H", 0.0, 0.8333, 0.2617], ["H", 1.0, 0.3333, 0.2617], ["O", 0.6377, 0.6045, 0.6971], ["O", 0.7224, 0.4894, 0.9071], ["La", 0.9083, 0.2885, 0.8671], ["La", 0.7385, 0.2204, 0.6805], ["O", 0.6741, 0.0778, 0.7601], ["La", 0.2231, 0.9522, 0.9247], ["O", 0.693, 0.1782, 0.9062], ["O", 0.5926, 0.2934, 0.86], ["O", 0.2553, 0.4001, 0.7821], ["O", 0.0207, 0.6597, 0.7568], ["O", 0.0782, 0.2864, 0.7351], ["Ta", 0.6555, 0.2881, 0.8192], ["O", 0.7566, 0.6884, 0.8578], ["O", 0.5529, 0.0408, 0.6486], ["O", 0.6579, 0.7995, 0.6506], ["O", 0.9792, 0.8979, 0.9084], ["O", 0.4685, 0.7968, 0.7062], ["O", 0.5726, 0.3176, 0.6989], ["O", 0.6601, 0.31, 0.9605], ["Ta", 0.2027, 0.4723, 0.8139], ["O", 0.8717, 0.3699, 0.7349], ["O", 0.8855, 0.073, 0.8919], ["O", 0.3098, 0.2339, 0.8355], ["O", 0.0468, 0.0609, 0.7736], ["O", 0.497, 0.1438, 0.8003], ["La", 0.273, 0.6948, 0.7461], ["O", 0.6894, 0.8365, 0.9614], ["La", 0.5176, 0.1874, 0.7457], ["La", 0.2816, 0.0166, 0.8362], ["Ta", 0.134, 0.5137, 0.94], ["O", 0.9853, 0.9959, 0.9604], ["O", 0.1267, 0.2826, 0.8708], ["O", 0.0233, 0.3271, 0.8181], ["La", 0.9408, 0.618, 0.8066], ["O", 0.951, 0.7279, 0.7068], ["O", 0.6863, 0.8701, 0.8547], ["O", 0.9855, 0.964, 0.8461], ["Ta", 0.1783, 0.1721, 0.6704], ["Ta", 0.3113, 0.331, 0.8682], ["O", 0.1518, 0.662, 0.698], ["O", 0.5598, 0.0675, 0.7096], ["O", 0.3108, 0.9262, 0.7371], ["Ta", 0.0141, 0.6507, 0.6726], ["O", 0.3052, 0.1394, 0.6501], ["La", 0.3676, 0.9037, 0.6786], ["La", 0.4985, 0.3551, 0.9283], ["O", 0.2895, 0.3218, 0.6979], ["O", 0.0245, 0.3734, 0.9136], ["La", 0.4151, 0.5832, 0.6791], ["O", 0.6813, 0.4787, 0.8201], ["La", 0.0969, 0.204, 0.923], ["Ta", 0.5622, 0.664, 0.8503], ["Ta", 0.6264, 0.9409, 0.7288], ["O", 0.3179, 0.205, 0.749], ["Ta", 0.2828, 0.7279, 0.8689], ["Ta", 0.65, 0.469, 0.6738], ["La", 0.6084, 0.6488, 0.7618], ["O", 0.5097, 0.4709, 0.6481], ["Ta", 0.8697, 0.5356, 0.7325], ["O", 0.1738, 0.3246, 0.6494], ["La", 0.829, 0.8576, 0.6843], ["O", 0.5213, 0.4886, 0.8722], ["O", 0.5068, 0.8111, 0.7628], ["O", 0.1632, 0.8266, 0.9614], ["O", 0.0998, 0.8782, 0.8055], ["O", 0.8236, 0.0109, 0.8033], ["O", 0.8349, 0.6515, 0.6511], ["O", 0.0022, 0.0378, 0.6486], ["O", 0.3284, 0.4277, 0.9117], ["O", 0.7322, 0.8446, 0.7344], ["O", 0.1848, 0.6061, 0.793], ["La", 0.5895, 0.9435, 0.8084], ["O", 0.7175, 0.1671, 0.8341], ["O", 0.9999, 0.5191, 0.9622], ["O", 0.708, 0.4971, 0.7513], ["O", 0.513, 0.5193, 0.9602], ["O", 0.8372, 0.6837, 0.9611], ["O", 0.2232, 0.8593, 0.8778], ["O", 0.7748, 0.0415, 0.7002], ["O", 0.3512, 0.5038, 0.8409], ["O", 0.5573, 0.6937, 0.8113], ["O", 0.451, 0.7124, 0.8769], ["O", 0.3217, 0.1631, 0.957], ["O", 0.3113, 0.6431, 0.9626], ["O", 0.1373, 0.8124, 0.6498], ["La", 0.4756, 0.6677, 0.928], ["Ta", 0.9475, 0.9402, 0.8032], ["O", 0.8401, 0.1668, 0.9613], ["O", 0.1522, 0.5723, 0.8496], ["O", 0.2371, 0.6622, 0.9109], ["O", 0.5178, 0.0061, 0.9578], ["O", 0.839, 0.7628, 0.7871], ["Ta", 0.6849, 0.165, 0.9447], ["La", 0.9123, 0.2265, 0.7716], ["La", 0.1094, 0.9253, 0.743], ["O", 0.9976, 0.5052, 0.6481], ["O", 0.0959, 0.0387, 0.7004], ["O", 0.2985, 0.1842, 0.8945], ["O", 0.6801, 0.3476, 0.6456], ["O", 0.3435, 0.704, 0.6492], ["Ta", 0.8402, 0.8287, 0.9419], ["O", 0.3802, 0.5341, 0.7338], ["O", 0.8085, 0.3657, 0.7926], ["O", 0.8337, 0.4847, 0.6902], ["Ta", 0.7137, 0.4909, 0.8676], ["Ta", 0.851, 0.9049, 0.8764], ["Ta", 0.2598, 0.336, 0.7403], ["O", 0.151, 0.366, 0.9614], ["O", 0.7154, 0.7775, 0.9086], ["O", 0.3792, 0.8527, 0.8373], ["O", 0.8759, 0.4877, 0.8549]]}, "definitions": "The barrier for holes is the channel's valence edge less the insulator's, and that for electrons is the insulator's conduction edge less the channel's. By our own rule, the glass's valence edge passes over one filled level for every 20 anions, which in oxides usually puts it 0.2 to 0.7 eV under the highest, and with nitrogen can put it further. Its conduction edge passes over up to as many empty levels that are spread over fewer than ten atoms.", "run_times": ["r²SCAN and HSE06 on the channel's crystal (4 atoms): 11 s on 16 vCPUs (Intel Xeon).", "melt, quench and vibrations of the glass with PET-MAD, 6 runs (96 atoms): 707 to 2,110 s each on 4 vCPUs (AMD EPYC, Intel Xeon).", "r²SCAN relaxation of the glass in the DFT code, 6 runs (96 atoms): 249 to 568 s each on 16 vCPUs (AMD EPYC).", "levels of the glass in the DFT code, once with HSE06 and twice with dielectric-dependent PBE0, 6 runs (96 atoms): 239 to 573 s each on 16 vCPUs (AMD EPYC, Intel Xeon).", "melt and quench of the insulator on the channel with PET-MAD, 10 runs (279 atoms): 656 to 1,798 s each on 16 vCPUs (AMD EPYC, Intel Xeon).", "r²SCAN relaxation of the stack in the DFT code, 10 runs (369 atoms): 472 to 1,297 s each on 16 vCPUs (AMD EPYC, Intel Xeon)."]}